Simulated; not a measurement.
{"material": "amorphous SiO₂/largely crystalline HfO₂ with an oxide layer of 75% Sr and 25% Al", "family": "dipole layers between amorphous silica and largely crystalline hafnia", "design": {"dopant": "Al", "codopant": "Sr", "share": 75}, "added_cations_1e14_per_cm2": {"Al": 1.81, "Sr": 5.44}, "method": "Learned potentials made this structure. NEP89 quenched the two films, and PET-MAD relaxed them, and then, with every mass set to 25 u, melted the middle of the stack at 5000 K, held it at 3200 K for 4.5 ps, cooled it to 1400 K in 9 ps and then to 100 K, and relaxed it. r²SCAN at 500 eV (PAW, Γ point, dipole correction) then relaxed it for up to 12 steps, towards 0.12 eV/Å. Atoms tagged 0 stayed where the potentials put them, and those tagged 2 moved as one body. The undoped stacks' and crystalline oxides' values were calculated beforehand in the DFT code, with the same PAW files. A threshold shift is the vacuum step of a blank, which is the same stack with a layer of HfO₂, less this stack's.", "check_against_measurements": "This method missed its check: for six elements, differences between mean shifts were 0.32 V off, where 0.25 was allowed and predicting no change gives 0.44. That supports a large change's direction, and not its size. The other quantities are unchecked. Measured with Al alone, in other stacks: +40 mV for each 10¹⁴/cm² (Suarez-Segovia et al., IEEE Electron Device Letters), and +0.12 V for 0.56 nm of its oxide (Zheng et al., IEEE Transactions on Electron Devices, 2022). Measured with Sr alone, in other stacks: the most negative of five caps of unknown dose (Kirsch et al., Applied Physics Letters, 2008), whose shifts were 0.25 to 0.6 V in size (Sivasubramani et al., VLSI Symposium 2007).", "limits": "There is no silicon channel, gate metal or fixed charge, and the layer was put at the interface by hand. The potentials have no explicit long-range electrostatics. PET-MAD's energies favour large dipoles more than r²SCAN's do, so it probably exaggerates differences between layers. The slab's free faces can set its gap. The melt's height is fixed by an assumed volume for each oxide, which the added thickness mostly repeats.", "note": "This is one small glass. Its step scatters from glass to glass by 0.6 to 1.2 V, depending on the layer, so only the mean of many is a prediction. A state's shares are as the DFT code divides it among the atoms, and another division would give other shares.", "zero_of_the_shifts": "The blank only adds HfO₂ to HfO₂, which should shift nothing, yet its vacuum step lies 0.26 ± 0.05 V from that of the stack with no layer, for an unknown cause. So the zero of these shifts is unsure by about that much, and those from the blank were mostly more negative than the measured ones.", "threshold_shift_of_all_cells_V": {"mean": -0.864, "standard_error": 0.083, "cells": 128, "mean_from_the_stack_with_no_layer": -0.599}, "r2SCAN": {"vacuum_step_hafnia_less_silica_eV": -1.324, "slab_gap_eV": 3.887, "highest_filled_state_shares": {"O": 0.94, "Si": 0.05, "Hf": 0.0, "Sr": 0.01, "Al": 0.0}, "lowest_empty_state_shares": {"O": 0.48, "Si": 0.01, "Hf": 0.46, "Sr": 0.04, "Al": 0.01}, "threshold_shift_V": -0.505, "largest_force_left_eV_per_angstrom": 0.095, "dopants": {"Al": {"effective_coordination_number": 4.58, "oxygen_bond_angstrom": 1.859, "share_of_its_oxygens_on_Si": 0.5, "share_of_its_oxygens_on_Hf": 0.8}, "Sr": {"effective_coordination_number": 5.29, "oxygen_bond_angstrom": 2.522, "share_of_its_oxygens_on_Si": 0.68, "share_of_its_oxygens_on_Hf": 0.45}}, "Si_O_Si_bridges": 40, "oxygens_on_one_Si": 16, "O_O_bonds": 0}, "structure_from_the_learned_potentials": {"cell_angstrom": [10.5, 10.5, 29.0], "elements": "O O Si O O Si O O O O Si Si O Si O O Si Si Si O Si O O O Si Si O O O O Si Si O O O O Si O O O O O Si O Si Si O Si O O O O Si O O O O O O O O Si O Si Si Si O O Si O O O O O Hf O O O O O O Hf Hf Hf Hf O Hf Hf O O O O O O O Hf O Hf O O O O O O Hf O Hf Hf O O Hf O Hf O O O O O Hf Hf Hf O O Hf O O O Hf O O O Hf Hf O O Hf O O O O Hf Hf O O Sr O O O Sr O O O Sr Al O O Sr O Al Sr Sr", "tags": "10011100110111100111001010010100011010000001010000110001011001111111010121122121211112211111222221211221122211222122111111112222111221221211222211111111111111111", "positions_angstrom": [[8.962, 4.728, 14.221], [4.109, 6.675, 7.492], [1.584, 4.051, 8.015], [9.069, 10.047, 12.149], [7.173, 6.706, 13.428], [2.39, 3.14, 10.814], [2.352, 7.379, 5.738], [8.678, 5.124, 7.632], [3.429, 1.975, 10.235], [8.398, 3.924, 9.624], [1.629, 8.667, 6.459], [7.713, 5.682, 14.561], [8.13, 6.699, 15.797], [1.237, 9.062, 9.548], [4.83, 2.373, 16.034], [1.655, 8.47, 8.085], [7.398, 9.168, 8.548], [2.14, 7.871, 12.092], [9.082, 10.495, 10.558], [3.617, 8.377, 11.681], [3.836, 0.393, 6.316], [2.869, 3.189, 7.547], [2.26, 6.296, 12.536], [0.127, 3.354, 7.851], [3.468, 5.254, 12.81], [7.943, 5.652, 6.268], [7.91, 9.407, 5.448], [10.327, 9.805, 9.736], [6.96, 10.434, 7.628], [1.306, 7.914, 10.69], [5.672, 6.67, 7.911], [6.789, 10.482, 6.007], [5.194, 10.15, 5.766], [2.363, 10.19, 9.838], [1.606, 8.768, 13.293], [5.534, 3.272, 6.673], [8.571, 0.29, 13.508], [0.074, 8.82, 5.971], [6.182, 8.06, 8.607], [6.534, 6.389, 6.58], [7.602, 4.289, 5.395], [2.514, 9.981, 6.065], [3.943, 3.288, 6.317], [4.883, 10.317, 10.486], [9.007, 8.393, 6.174], [3.862, 1.208, 15.317], [3.984, 0.674, 7.922], [2.973, 6.073, 6.486], [8.116, 2.613, 7.298], [3.692, 1.853, 5.563], [1.188, 2.539, 11.653], [1.842, 4.137, 9.636], [9.042, 3.619, 8.146], [3.614, 4.779, 5.663], [7.008, 1.477, 5.362], [6.094, 7.884, 11.267], [8.846, 6.849, 5.621], [3.359, 3.958, 11.855], [7.256, 5.53, 11.159], [8.65, 8.45, 7.772], [5.913, 5.393, 8.879], [3.692, 0.527, 9.527], [9.03, 1.552, 10.504], [6.823, 4.492, 9.948], [5.051, 9.07, 11.618], [6.343, 6.507, 12.059], [6.507, 4.598, 15.008], [6.045, 3.272, 10.521], [7.038, 2.917, 6.132], [7.769, 9.696, 9.993], [1.665, 5.462, 7.237], [3.65, 1.538, 13.771], [0.517, 6.018, 23.631], [0.63, 4.237, 18.87], [2.568, 4.507, 19.404], [8.158, 7.759, 21.622], [5.437, 0.764, 21.817], [3.802, 2.512, 19.932], [8.202, 2.507, 23.577], [6.71, 9.962, 19.27], [0.512, 2.518, 23.636], [5.284, 9.573, 17.695], [3.445, 7.698, 19.337], [8.946, 9.025, 16.364], [7.044, 6.229, 17.572], [0.51, 9.52, 23.638], [6.91, 4.258, 23.204], [7.432, 8.108, 19.775], [9.309, 9.312, 19.97], [3.635, 8.475, 17.472], [4.722, 10.309, 15.542], [8.392, 4.601, 17.542], [8.158, 4.256, 21.619], [8.202, 9.504, 23.583], [5.437, 4.263, 21.814], [1.66, 7.769, 23.208], [0.187, 0.766, 21.82], [2.745, 0.486, 19.572], [2.908, 7.775, 21.622], [3.736, 3.87, 17.791], [8.957, 0.438, 17.513], [8.158, 0.755, 21.624], [5.437, 7.767, 21.816], [9.183, 2.506, 19.96], [4.629, 4.41, 15.869], [0.185, 7.768, 21.822], [4.322, 2.514, 22.103], [6.908, 7.759, 23.207], [8.403, 7.858, 18.065], [3.389, 4.89, 14.408], [1.658, 0.768, 23.212], [8.207, 6.003, 23.577], [9.573, 2.513, 22.106], [6.55, 2.16, 18.545], [5.761, 2.512, 23.631], [2.953, 9.52, 23.582], [10.384, 2.85, 16.226], [0.066, 10.052, 15.716], [9.109, 4.459, 19.398], [0.177, 7.856, 19.042], [0.496, 1.186, 16.862], [5.747, 7.748, 18.647], [4.146, 0.756, 18.094], [8.02, 0.98, 19.265], [2.908, 4.266, 21.618], [2.958, 6.018, 23.572], [2.955, 2.522, 23.58], [9.575, 6.012, 22.105], [1.712, 9.12, 19.393], [1.845, 6.5, 18.902], [8.262, 9.473, 14.457], [9.571, 9.515, 22.109], [6.906, 0.758, 23.209], [7.36, 5.928, 19.511], [5.764, 6.012, 23.628], [4.325, 6.015, 22.1], [9.826, 6.258, 20.022], [0.187, 4.263, 21.82], [4.043, 5.88, 20.005], [4.183, 9.501, 20.021], [1.662, 4.266, 23.206], [4.32, 9.516, 22.107], [5.76, 9.512, 23.635], [2.908, 0.772, 21.625], [10.482, 5.187, 16.283], [6.784, 9.332, 16.337], [5.236, 5.914, 16.887], [0.145, 7.8, 17.025], [9.446, 3.384, 11.901], [9.549, 1.524, 13.79], [5.523, 9.647, 13.034], [2.344, 0.939, 15.898], [2.112, 8.763, 15.675], [6.31, 9.93, 14.623], [1.242, 1.301, 18.664], [7.072, 0.982, 13.894], [1.33, 0.733, 13.234], [4.921, 5.87, 12.494], [4.768, 2.404, 18.373], [8.042, 2.66, 15.662], [5.366, 1.823, 12.124]]}, "structure_after_r2SCAN": {"cell_angstrom": [10.5, 10.5, 29.0], "elements": "O O Si O O Si O O O O Si Si O Si O O Si Si Si O Si O O O Si Si O O O O Si Si O O O O Si O O O O O Si O Si Si O Si O O O O Si O O O O O O O O Si O Si Si Si O O Si O O O O O Hf O O O O O O Hf Hf Hf Hf O Hf Hf O O O O O O O Hf O Hf O O O O O O Hf O Hf Hf O O Hf O Hf O O O O O Hf Hf Hf O O Hf O O O Hf O O O Hf Hf O O Hf O O O O Hf Hf O O Sr O O O Sr O O O Sr Al O O Sr O Al Sr Sr", "tags": "10011100110111100111001010010100011010000001010000110001011001111111010121122121211112211111222221211221122211222122111111112222111221221211222211111111111111111", "positions_angstrom": [[9.119, 4.795, 14.058], [4.109, 6.675, 7.492], [1.584, 4.051, 8.015], [9.206, 10.156, 12.024], [7.28, 6.79, 13.354], [2.457, 3.192, 10.803], [2.352, 7.379, 5.738], [8.678, 5.124, 7.632], [3.472, 2.009, 10.228], [8.401, 3.966, 9.612], [1.629, 8.667, 6.459], [7.874, 5.737, 14.43], [8.326, 6.75, 15.653], [1.252, 9.102, 9.522], [5.019, 2.466, 16.032], [1.655, 8.47, 8.085], [7.398, 9.168, 8.548], [2.206, 7.945, 12.034], [9.145, 10.566, 10.433], [3.688, 8.339, 11.523], [3.836, 0.393, 6.316], [2.869, 3.189, 7.547], [2.291, 6.38, 12.532], [0.127, 3.354, 7.851], [3.511, 5.342, 12.785], [7.943, 5.652, 6.268], [7.91, 9.407, 5.448], [10.344, 9.848, 9.586], [6.96, 10.434, 7.628], [1.284, 7.979, 10.691], [5.672, 6.67, 7.911], [6.789, 10.482, 6.007], [5.194, 10.15, 5.766], [2.37, 10.231, 9.843], [1.774, 8.915, 13.218], [5.534, 3.272, 6.673], [8.68, 0.366, 13.381], [0.074, 8.82, 5.971], [6.182, 8.06, 8.607], [6.534, 6.389, 6.58], [7.602, 4.289, 5.395], [2.514, 9.981, 6.065], [3.943, 3.288, 6.317], [4.913, 10.34, 10.445], [9.007, 8.393, 6.174], [4.043, 1.315, 15.288], [3.984, 0.674, 7.922], [2.973, 6.073, 6.486], [8.116, 2.613, 7.298], [3.692, 1.853, 5.563], [1.273, 2.588, 11.661], [1.855, 4.157, 9.627], [9.042, 3.619, 8.146], [3.614, 4.779, 5.663], [7.008, 1.477, 5.362], [6.179, 7.921, 11.21], [8.846, 6.849, 5.621], [3.413, 4.07, 11.801], [7.258, 5.53, 11.148], [8.65, 8.45, 7.772], [5.913, 5.393, 8.879], [3.703, 0.554, 9.521], [9.113, 1.621, 10.312], [6.832, 4.502, 9.935], [5.099, 9.078, 11.551], [6.395, 6.558, 12.028], [6.678, 4.645, 14.881], [6.061, 3.27, 10.478], [7.038, 2.917, 6.132], [7.798, 9.745, 9.97], [1.665, 5.462, 7.237], [3.81, 1.722, 13.764], [0.729, 6.118, 23.471], [0.817, 4.353, 18.691], [2.772, 4.601, 19.266], [8.37, 7.859, 21.462], [5.649, 0.864, 21.657], [4.017, 2.629, 19.761], [8.414, 2.607, 23.417], [6.922, 10.043, 19.143], [0.724, 2.618, 23.476], [5.486, 9.667, 17.584], [3.655, 7.788, 19.183], [9.137, 9.108, 16.21], [7.232, 6.33, 17.417], [0.722, 9.62, 23.477], [7.122, 4.358, 23.044], [7.655, 8.186, 19.619], [9.527, 9.397, 19.814], [3.852, 8.56, 17.329], [4.914, 10.425, 15.465], [8.585, 4.679, 17.376], [8.37, 4.356, 21.459], [8.414, 9.604, 23.422], [5.649, 4.363, 21.654], [1.872, 7.869, 23.048], [0.399, 0.866, 21.66], [2.939, 0.587, 19.423], [3.12, 7.875, 21.461], [3.907, 4.003, 17.644], [9.136, 0.535, 17.371], [8.37, 0.855, 21.464], [5.649, 7.867, 21.656], [9.372, 2.605, 19.796], [4.793, 4.513, 15.745], [0.397, 7.868, 21.661], [4.534, 2.614, 21.943], [7.12, 7.859, 23.047], [8.604, 7.947, 17.9], [3.434, 4.97, 14.382], [1.87, 0.868, 23.051], [8.419, 6.103, 23.417], [9.785, 2.613, 21.946], [6.741, 2.232, 18.37], [5.973, 2.612, 23.471], [3.165, 9.62, 23.422], [10.584, 2.91, 16.069], [0.251, 10.163, 15.581], [9.312, 4.555, 19.226], [0.396, 7.939, 18.882], [0.661, 1.268, 16.78], [5.962, 7.826, 18.503], [4.326, 0.844, 17.96], [8.202, 1.076, 19.125], [3.12, 4.366, 21.458], [3.17, 6.118, 23.412], [3.167, 2.622, 23.42], [9.787, 6.112, 21.945], [1.919, 9.226, 19.22], [2.046, 6.603, 18.758], [8.429, 9.536, 14.322], [9.783, 9.615, 21.948], [7.118, 0.858, 23.048], [7.571, 6.018, 19.35], [5.976, 6.112, 23.468], [4.537, 6.115, 21.94], [10.018, 6.367, 19.864], [0.399, 4.363, 21.66], [4.249, 5.967, 19.847], [4.396, 9.593, 19.858], [1.874, 4.366, 23.046], [4.532, 9.616, 21.947], [5.972, 9.612, 23.475], [3.12, 0.872, 21.465], [10.68, 5.262, 16.081], [6.966, 9.37, 16.206], [5.415, 6.032, 16.71], [0.344, 7.878, 16.862], [9.539, 3.433, 11.811], [9.616, 1.623, 13.683], [5.544, 9.651, 12.982], [2.531, 1.01, 15.859], [2.302, 8.838, 15.578], [6.443, 9.966, 14.517], [1.416, 1.42, 18.58], [7.168, 1.005, 13.766], [1.445, 0.877, 13.304], [4.97, 5.973, 12.522], [4.951, 2.503, 18.165], [8.21, 2.716, 15.571], [5.464, 1.793, 12.051]]}, "run_times": ["melt and quench of 2 cells with the learned potential PET-MAD, 64 runs (161 atoms): 2,512 to 5,317 s each on 4 vCPUs (AMD EPYC, Intel Xeon).", "r²SCAN relaxation, 128 runs (161 atoms): 124 to 1,238 s each on 16 vCPUs (AMD EPYC, Intel Xeon).", "HSE06 single point, 4 runs (161 atoms): 548 to 778 s each on 16 vCPUs (AMD EPYC, Intel Xeon)."]}